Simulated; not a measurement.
{"formula": "K2MgOs3O12", "space_group": "R-3m", "property": "band gap", "method": {"name": "HSE06, without phonons or spin–orbit coupling", "program": "dft", "known_error": "We have no test on such magnets, and in our tests on 44 magnetic insulators of 3d metals HSE06 missed the measured gap by 0.7 eV on average."}, "notes": ["The least direct gap is taken within one spin.", "In our tests on eight semiconductors of Ru or Ir, HSE06's gaps were 0.3 eV wider than measured on average, and r²SCAN's were the nearer in six.", "HSE06's band edges were sought on its k-mesh, at points where the ground state's bands lie at or near their edges, and where its own levels pointed to a narrower gap. So a place that symmetry doesn't fix is usually taken from those bands, and is only rough.", "HSE06 with spin–orbit coupling isn't set up here for magnets.", "Spin–orbit coupling, which is left out, may change this gap.", "An atomic sphere holds only a third to three quarters of a 4d or 5d ion's spin.", "Coordinates of k are in the reciprocal axes of the conventional cell.", "The remaining notes are on the crystal's structure and ground state.", "Without a U, r²SCAN can turn an insulating oxide or halide with moments into a metal.", "r²SCAN can give a metal moments that are too large, or that the real one lacks, and can choose the wrong order."], "caution": "Some of these results are doubtful; see the notes after them.", "structure": {"cell": {"a": 7.201, "c": 17.743}, "sites": [["K", "6c", 0, 0, 0.3965], ["Mg", "3a", 0, 0, 0], ["Os", "9d", 0.5, 0, 0.5], ["O", "18h", 0.1277, 0.8723, 0.9298], ["O", "18h", 0.1307, 0.8693, 0.1874]], "relaxed_in": "r²SCAN", "starting_structure": "a calculated one from the Alexandria database"}, "values": {"band_gap_eV": 0.52, "gap_type": "indirect", "valence_top_at": "near k = (0.27, 0.43, 0.49)", "conduction_bottom_at": "zone-boundary point k = (0.5, 0, 0.5)", "least_direct_gap_eV": 0.6, "least_direct_gap_at": "zone-boundary point k = (0.5, 0, 0.5)", "band_gap_with_spin_orbit_eV": null, "sizes_of_the_largest_moments_within_atomic_spheres_μB": {"Os": 0.3, "O": 0.11}}, "ground_state": {"method": "r²SCAN", "program": "dft", "energy_above_hull_meV_per_atom": 47, "band_gap_eV": 0.0, "band_gap_with_spin_orbit_eV": 0.0, "magnetic_order": "ferrimagnetic"}, "notes_on_the_results": {"notes": ["Both edges belong to the spin of the negative moments.", "HSE06 was started in more than one way, since it can stay in whichever state of an open shell it begins with.", "The run that is given began from a filling of the orbitals that a search in PBEsol+U had found, with a U on the d or f orbitals in its semilocal first stage alone.", "It ends 0.5 meV per atom below the state that HSE06 reaches from r²SCAN's moments alone, on the same structure.", "Its orbitals have less symmetry than the structure, which wasn't relaxed in that state.", "A distortion would probably widen the gap, and an edge may lie at only some of the k-points that the structure makes equivalent.", "Another state of the electrons lies only 0.5 meV per atom above this one in HSE06, and has no gap, so the result hangs on a very small difference in energy.", "HSE06 can hold up moments and open a false gap in a compound of a 4d or 5d metal that is really a metal, as many ruthenates and molybdates are.", "The structure was relaxed as a metal's, since r²SCAN leaves it no gap.", "The remaining notes are on the crystal's structure and ground state.", "Spin–orbit coupling takes the ground state's density of states at the Fermi level from 0.12 to 0.16 per eV per atom."]}, "run_times": {"this_property": ["HSE06 single point with band energies, 2 runs (18 atoms, 60 k-points, bands at 9 k-points, spin-polarised): 73 s to 3.4 min each on 16 vCPUs.", "PBEsol+U single point (18 atoms, 2×2×2 k-mesh, spin-polarised): 21 s on 4 vCPUs (Intel Xeon).", "PBEsol+U search for the lowest filling of the orbitals (18 atoms, 2×2×2 k-mesh, spin-polarised, light settings): 6.3 min on 4 vCPUs (Intel Xeon).", "PBEsol+U single point (18 atoms, 2×2×2 k-mesh, spin-polarised): 12 s on 4 vCPUs (Intel Xeon).", "HSE06 single point with band energies, 2 runs (18 atoms, 60 k-points, spin-polarised): 14 min (bands at 5 k-points) and 24 min (bands at 7 k-points) on 16 vCPUs (Intel Xeon).", "Together these used 12 vCPU-hours."]}}